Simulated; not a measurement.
{"formula": "LiI", "space_group": "Fm-3m", "property": "the thermal expansion, the Grüneisen parameter, and the volume and bulk modulus when warm", "method": {"name": "quasi-harmonic phonons, starting from the crystal as relaxed in r²SCAN+rVV10", "program": "The DFT code; the learned potential PET-OMAD; the learned potential PET-MAD; the learned potential PET-OMat", "settings": {"functional": "PBEsol", "axes": false}, "run_in": "PBEsol", "by_quantity": ["bulk modulus: PBEsol, Reuss's bound at 300 K, on the crystal relaxed again in that", "Grüneisen parameter, linear thermal expansion: PBEsol, quasi-harmonic to first order, at 300 K, on the crystal relaxed again in that", "heat capacity: PBEsol, quasi-harmonic to first order, at constant pressure, with the electrons' part, if any, at 300 K, on the crystal relaxed again in that"], "in_general": "Phonons at a few wavevectors are calculated with the crystal pulled and pushed, after relaxing it in the chosen functional. Grüneisen's relation gives the expansion, at the volume of 0 K. Further anharmonicity and magnetic disorder are left out. For 50 simple crystals at 300 K, PBEsol and r²SCAN were typically 5–10% off measurement, and one time in ten a quarter off (Adachi, 2009; Corruccini and Gniewek, 1961; others). The DFT code gives the forces and stresses. Our own scripts take the compliance and the phonons by finite differences, and sum over the modes. Learned potentials, on structures that they relaxed, usually guide the choice of wavevectors and swelling.", "caveats": ["Learned potentials only chose its wavevectors and screened its stability.", "Here the full approximation takes each frequency as a straight line in the strain. In our test on seven cubic crystals, a fifth to a third of its rise over the first-order value came from that simplification.", "This first-order formula was chosen here over the full quasi-harmonic one because it matched measured expansions better, and this crystal may have been among those compared."]}, "caution": "Some of these results are doubtful; see the notes after them.", "structure": {"cell": {"a": 5.964}, "sites": [["Li", "4a", 0, 0, 0], ["I", "4b", 0.5, 0.5, 0.5]], "relaxed_in": "r²SCAN+rVV10", "starting_structure": "a measured one from the Crystallography Open Database"}, "values": {"mean_linear_thermal_expansion_at_300_K_by_PBEsol_in_10⁻⁶/K": 50.6, "mean_linear_thermal_expansion_from_300_to_1000_K_by_PBEsol_in_10⁻⁶/K": null, "mean_Grüneisen_parameter_at_300_K_by_PBEsol": 2.12, "thermal_pressure_coefficient_at_300_K_by_PBEsol_in_MPa/K": 3.24, "Reuss_bulk_modulus_at_300_K_by_PBEsol_in_GPa": "18.5 (and 22.6 at 0 K without vibrations)", "heat_capacity_at_constant_pressure_at_300_K_by_PBEsol_in_J/(K·mol_of_atoms)": 26.3, "volume_at_300_K_with_vibrations_by_PBEsol_in_Å³_per_atom": "27.03 (and 25.74 without them)", "mean_linear_thermal_expansion_at_300_K_in_the_full_quasi-harmonic_approximation_by_PBEsol_in_10⁻⁶/K": null, "share_of_the_positive_part_of_the_expansion_at_300_K_that_modes_with_a_negative_Grüneisen_parameter_cancel_by_PBEsol_in_%": 0}, "notes_on_the_results": {"notes": ["Thermal expansion, quasi-harmonic to first order, in the DFT code with PBEsol, after relaxing the crystal again in that method, to 25.74 Å³ per atom. The phonons are frozen waves at 5 special wavevectors, in supercells of up to 8 atoms, with the crystal pulled and pushed by up to 0.8%. The wavevectors were chosen by the learned potentials PET-OMAD and PET-MAD, which give 49.4 and 51.9 × 10⁻⁶/K for the mean coefficient, on structures that the potentials relaxed and DFT didn't. In our tests such a set typically missed a denser one's mean coefficient by 1%, and one time in ten by 4%.", "At 300 K the mean linear coefficient is 50.6 × 10⁻⁶/K. The mean coefficient is 38.1 at 100 K, 48.1 at 200 K and 51.5 at 400 K. By 500 K its mean length has changed by over 1.7%, beyond which this first-order theory isn't trusted. At face value, and if the crystal stays solid, it gives 51.9 at 500 K, 52.3 at 700 K, 52.5 at 1000 K, 52.6 at 1300 K and an average of 52.0 from 300 to 1000 K, which isn't counted as a result. The modes and the stiffness are kept as at 0 K, so a real crystal's coefficient usually rises further when hot.", "At 300 K the coefficient is the mean Grüneisen parameter, 2.12, times the heat capacity, 1.53 J/(K cm³), over three times the bulk modulus, 21.3 GPa by Reuss's bound, all at the volume that zero-point motion gives at 0 K. The first two multiply to the thermal pressure coefficient, by which the pressure rises at fixed volume: 3.24 MPa/K. The full quasi-harmonic approximation, which lets the crystal soften as it swells, gives 81.5 × 10⁻⁶/K, which differs by over 15%, and so isn't counted as a result. In our test on alkali halides it was, in PBEsol, 30 to 60% above measurement, and in r²SCAN 10 to 25%, while the first-order value was within 10% in both. Here the full approximation takes each frequency as a straight line in the strain. In our test on seven cubic crystals, a fifth to a third of its rise over the first-order value came from that simplification.", "The lower half of the modes, at 61 cm⁻¹ on average and with 98% of their kinetic energy on I, have a Grüneisen parameter of 1.57, and add 19.3 × 10⁻⁶/K to the mean coefficient. For the upper half (190 cm⁻¹, 98% on Li) those are 2.70 and 31.2. In our test, a finer set of wavevectors typically moved such a parameter by under 0.1, but by up to 0.4, and a frequency by up to 6%. No mode at these wavevectors has a negative Grüneisen parameter.", "Zero-point motion changes the static crystal's volume by +1.50%, and warming to 300 K by a further +3.47%, which makes 27.03 Å³ per atom. That takes the bulk modulus from the static crystal's 22.6 GPa to 18.5. The heat capacity at 300 K is 24.0 J/(K·mol of atoms) at constant volume, and 26.3 at constant pressure.", "The calculated modes' frequencies follow, in cm⁻¹ at the volume of 0 K, with each one's Grüneisen parameter under an even pressure in brackets. At q = (1/4, 1/4, 1/4), which stands for 12.5% of the zone: 2 × 37 (2.51), 65 (1.54), 2 × 164 (3.17), 296 (1.03). At q = (1/2, 0, 0), which stands for 12.5% of the zone: 2 × 41 (0.76), 70 (2.16), 2 × 155 (3.73), 232 (1.47). At q = (3/4, 1/4, 1/4), which stands for 37.5% of the zone: 53 (1.57), 66 (1.78), 78 (1.19), 165 (3.17), 170 (3.06), 227 (1.71). At q = (1/2, 1/2, 0), which stands for 25.0% of the zone: 50 (2.77), 60 (0.81), 80 (1.73), 161 (3.55), 174 (2.71), 261 (1.26). At W, which stands for 12.5% of the zone: 68 (1.95), 2 × 68 (0.62), 2 × 162 (3.59), 205 (1.94). Here q is in the reciprocal axes of the conventional cell.", "In DFT the crystal is stable at the wavevectors that were calculated, near the volume that zero-point motion gives it, and hasn't been tested elsewhere. It is stable throughout the zone in the learned potentials PET-OMAD, PET-MAD and PET-OMat, on structures that the potentials relaxed and DFT didn't. Left out are defects, melting and other changes of phase, and any anharmonicity beyond the modes' shift with strain."], "on_the_method": {"caveats": ["The wavevectors were chosen by the learned potentials PET-OMAD and PET-MAD, which give 49.4 and 51.9 × 10⁻⁶/K for the mean coefficient, on structures that the potentials relaxed and DFT didn't. In our tests such a set typically missed a denser one's mean coefficient by 1%, and one time in ten by 4%.", "The full quasi-harmonic approximation, which lets the crystal soften as it swells and here, as a simplification, takes each frequency as a straight line in the strain, gives 81.5 × 10⁻⁶/K, which differs by over 15%, and so isn't counted as a result. In our test on alkali halides it was, in PBEsol, 30 to 60% above measurement, and in r²SCAN 10 to 25%, while the first-order value was within 10% in both.", "For the upper half (190 cm⁻¹, 98% on Li) those are 2.70 and 31.2. In our test, a finer set of wavevectors typically moved such a parameter by under 0.1, but by up to 0.4, and a frequency by up to 6%."]}}, "run_times": {"this_calculation": ["PBEsol single point, 20 runs: from 1 s (2 atoms, 6×6×6 k-mesh) to 15 s (8 atoms, 4×4×4 k-mesh) on 4 vCPUs (Intel Xeon), summing to 86 s.", "PBEsol relaxation (2 atoms, 6×6×6 k-mesh, 3 steps): 3 s on 4 vCPUs (Intel Xeon).", "The learned potential PET-OMAD, relaxation, and quasi-harmonic phonons in supercells (2-atom unit cell): 47 s on 4 vCPUs (AMD EPYC).", "The learned potential PET-MAD, relaxation, and quasi-harmonic phonons in supercells (2-atom unit cell): 29 s on 4 vCPUs (AMD EPYC).", "The learned potential PET-OMat, relaxation, and quasi-harmonic phonons in supercells (2-atom unit cell): 48 s on 4 vCPUs (AMD EPYC).", "Together these used 14 vCPU-minutes."]}}